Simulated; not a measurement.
{"formula": "In2SiS3", "space_group": "P-1", "property": "infrared spectrum", "method": {"name": "r²SCAN+rVV10, from the harmonic vibrations at Γ and the Born charges, with the response to a field in r²SCAN", "program": "dft", "known_error": "In our tests of r²SCAN on 200 measured infrared and Raman lines of 41 crystals, half of the frequencies were within 1.6% and nine in ten within 7%, soft ones worst, but no intensity was compared with a measurement."}, "notes": ["By symmetry, the optical modes are 18Ag, seen in Raman spectra alone; and 15Au, seen in infrared spectra alone.", "Only a few kinds of bond are examined in naming a mode's motion, so it may also stretch others.", "The lines are at their harmonic, transverse frequencies. Stability away from Γ wasn't calculated. Intensities are areas, averaged over directions and for a mole of the formula as it's written. A relative one has the largest as 100, and is null where symmetry forbids the line. Only the main shares of the kinetic energy are given.", "The remaining notes are on the crystal's structure and ground state.", "The gap in r²SCAN+rVV10 is typically 20 to 30% too narrow, by our tests."], "caution": "Some of these results are doubtful; see the notes after them.", "structure": {"cell": {"a": 6.272, "b": 6.607, "c": 8.201, "alpha": 113.68, "beta": 93.75, "gamma": 101.52}, "sites": [["In", "2i", -0.0137, 0.1159, 0.3459], ["In", "2i", 0.2857, 0.738, 0.097], ["Si", "2i", 0.4506, 0.5716, 0.6821], ["S", "2i", 0.1219, 0.517, 0.724], ["S", "2i", 0.3246, 0.2708, 0.0784], ["S", "2i", 0.4984, 0.7499, 0.5097]], "relaxed_in": "r²SCAN+rVV10", "starting_structure": "a calculated one from the Alexandria database"}, "values": {"infrared_active_lines": 15, "strongest_line_cm-1": 493, "its_intensity_km_per_mol": 613, "total_intensity_km_per_mol": 2524, "highest_polar_longitudinal_frequency_cm-1": 579, "lines": [{"frequency_cm-1": 19, "symmetry": "Au", "relative_intensity": 15, "raman_active": false, "kinetic_energy": "In 68%, S 26%"}, {"frequency_cm-1": 31, "symmetry": "Ag", "relative_intensity": null, "raman_active": true, "kinetic_energy": "In 99%"}, {"frequency_cm-1": 44, "symmetry": "Ag", "relative_intensity": null, "raman_active": true, "kinetic_energy": "In 90%"}, {"frequency_cm-1": 45, "symmetry": "Ag", "relative_intensity": null, "raman_active": true, "kinetic_energy": "In 89%"}, {"frequency_cm-1": 48, "symmetry": "Au", "relative_intensity": 9, "raman_active": false, "kinetic_energy": "In 82%"}, {"frequency_cm-1": 52, "symmetry": "Ag", "relative_intensity": null, "raman_active": true, "kinetic_energy": "In 99%"}, {"frequency_cm-1": 52, "symmetry": "Au", "relative_intensity": 15, "raman_active": false, "kinetic_energy": "In 76%, S 20%"}, {"frequency_cm-1": 56, "symmetry": "Ag", "relative_intensity": null, "raman_active": true, "kinetic_energy": "In 89%"}, {"frequency_cm-1": 58, "symmetry": "Au", "relative_intensity": 27, "raman_active": false, "kinetic_energy": "In 55%, S 36%", "motion": "stretches In–S"}, {"frequency_cm-1": 76, "symmetry": "Ag", "relative_intensity": null, "raman_active": true, "kinetic_energy": "In 85%"}, {"frequency_cm-1": 82, "symmetry": "Au", "relative_intensity": 21, "raman_active": false, "kinetic_energy": "In 46%, S 44%", "motion": "stretches In–S"}, {"frequency_cm-1": 84, "symmetry": "Ag", "relative_intensity": null, "raman_active": true, "kinetic_energy": "S 85%", "motion": "turns Si₂S₆ groups"}, {"frequency_cm-1": 113, "symmetry": "Au", "relative_intensity": 30, "raman_active": false, "kinetic_energy": "In 57%, S 36%"}, {"frequency_cm-1": 116, "symmetry": "Ag", "relative_intensity": null, "raman_active": true, "kinetic_energy": "S 73%, Si 19%", "motion": "turns Si₂S₆ groups"}, {"frequency_cm-1": 122, "symmetry": "Ag", "relative_intensity": null, "raman_active": true, "kinetic_energy": "S 71%, In 24%", "motion": "turns Si₂S₆ groups"}, {"frequency_cm-1": 129, "symmetry": "Au", "relative_intensity": 4, "raman_active": false, "kinetic_energy": "S 81%", "motion": "bends Si₂S₆ groups"}, {"frequency_cm-1": 131, "symmetry": "Au", "relative_intensity": 8, "raman_active": false, "kinetic_energy": "S 92%", "motion": "bends Si₂S₆ groups"}, {"frequency_cm-1": 169, "symmetry": "Ag", "relative_intensity": null, "raman_active": true, "kinetic_energy": "S 95%", "motion": "bends Si₂S₆ groups"}, {"frequency_cm-1": 175, "symmetry": "Ag", "relative_intensity": null, "raman_active": true, "kinetic_energy": "S 89%", "motion": "bends Si₂S₆ groups"}, {"frequency_cm-1": 185, "symmetry": "Au", "relative_intensity": 26, "raman_active": false, "kinetic_energy": "S 88%", "motion": "bends Si₂S₆ groups"}, {"frequency_cm-1": 209, "symmetry": "Ag", "relative_intensity": null, "raman_active": true, "kinetic_energy": "S 84%", "motion": "bends Si₂S₆ groups"}, {"frequency_cm-1": 218, "symmetry": "Au", "relative_intensity": 37, "raman_active": false, "kinetic_energy": "S 88%", "motion": "bends Si₂S₆ groups"}, {"frequency_cm-1": 227, "symmetry": "Ag", "relative_intensity": null, "raman_active": true, "kinetic_energy": "S 71%, Si 29%", "motion": "bends Si₂S₆ groups"}, {"frequency_cm-1": 240, "symmetry": "Au", "relative_intensity": 14, "raman_active": false, "kinetic_energy": "S 88%", "motion": "bends Si₂S₆ groups"}, {"frequency_cm-1": 279, "symmetry": "Ag", "relative_intensity": null, "raman_active": true, "kinetic_energy": "S 74%, Si 25%", "motion": "bends Si₂S₆ groups"}, {"frequency_cm-1": 373, "symmetry": "Au", "relative_intensity": 9, "raman_active": false, "kinetic_energy": "S 93%", "motion": "stretches Si–S"}, {"frequency_cm-1": 387, "symmetry": "Ag", "relative_intensity": null, "raman_active": true, "kinetic_energy": "Si 55%, S 45%", "motion": "stretches Si–S antisymmetrically"}, {"frequency_cm-1": 404, "symmetry": "Ag", "relative_intensity": null, "raman_active": true, "kinetic_energy": "S 100%", "motion": "stretches Si–S symmetrically"}, {"frequency_cm-1": 493, "symmetry": "Au", "relative_intensity": 100, "raman_active": false, "kinetic_energy": "Si 60%, S 40%", "motion": "stretches Si–S"}, {"frequency_cm-1": 517, "symmetry": "Au", "relative_intensity": 24, "raman_active": false, "kinetic_energy": "Si 63%, S 37%", "motion": "stretches Si–S"}, {"frequency_cm-1": 544, "symmetry": "Ag", "relative_intensity": null, "raman_active": true, "kinetic_energy": "Si 64%, S 36%", "motion": "stretches Si–S"}, {"frequency_cm-1": 559, "symmetry": "Au", "relative_intensity": 74, "raman_active": false, "kinetic_energy": "Si 64%, S 36%", "motion": "stretches Si–S antisymmetrically"}, {"frequency_cm-1": 571, "symmetry": "Ag", "relative_intensity": null, "raman_active": true, "kinetic_energy": "Si 67%, S 32%", "motion": "stretches Si–S"}]}, "ground_state": {"method": "r²SCAN+rVV10", "program": "dft", "energy_above_hull_meV_per_atom": 90, "magnetic_order": "none"}, "notes_on_the_results": {"notes": ["The Born charges, as means over directions and each element's atoms, are 2.26 for In, 2.39 for Si and −2.30 for S. A line's dipole needn't follow from the mean Born charges, since their principal values run from 1.52 to 3.08 for In, from 1.22 to 3.41 for Si and from −3.18 to −1.30 for S.", "The polar mode at 19 cm⁻¹ is so soft that a small error in the forces would move it far.", "The lowest vibration at Γ, at 19 cm⁻¹, is too near zero to tell whether the crystal would distort.", "The remaining notes are on the crystal's structure and ground state.", "Another structure of this formula, one built by analogy with a form of Tl₂SiS₃, in space group P-1 too but with its atoms arranged differently, lies 6 meV per atom below the crystal."]}, "run_times": {"this_property": ["r²SCAN+rVV10 finite-difference Γ-point phonons with their ground state (12 atoms, 60 k-points): 8 s on one H100 GPU.", "r²SCAN DFPT permittivity and Born charges with their ground state (12 atoms, 60 k-points, further k-points of its own for the field's response): 3.1 min on 4 vCPUs (Intel Xeon Platinum 8488C).", "Together these used 13 vCPU-minutes and 8 s of an H100."]}}